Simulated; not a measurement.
{"formula": "CsK2LiH4", "space_group": "Cmcm", "property": "orbital make-up of the electronic states", "method": {"name": "r²SCAN, with Löwdin's projections of the states", "program": "our DFT code", "known_error": "In our tests on 61 crystals, our DFT code and VASP agreed within 0.05 eV on a centre and 1 point on a share nine times in ten, but another choice of orbitals often changes a share by 10 to 60% of itself, and typically moves a centre by 0.1 eV, or by 0.3 for an early metal's d and 0.7 for a metal's p."}, "notes": ["Our DFT code projects the states on free atoms' orbitals, made orthogonal by Löwdin's method, and our own script averages over energy, so counts and shares are approximate.", "A shell's centre is the mean energy of the middle 80% of its filled states, over all its element's atoms, and its marks are the means around their 10% and 90% points. Its count includes its share of the bonds, so a formally empty shell has one too.", "Energies are from the valence-band top, and states are counted down to −12 eV, or −17 for Cs 5p and K 3p. A shell may have gaps between its marks, so its centre is a mean and needn't be a level. Weight in a distant band can pull a mark far out, and the centre too.", "The shares of the highest filled and the lowest empty state are means over any states that are degenerate with them. Those within 0.3 eV can differ, since a flatter band nearby can outweigh that state.", "The empty d shell of Cs isn't projected on, so the other atoms' shares take in part of that weight.", "These states are calculated without spin–orbit coupling, which would split Cs 5p.", "The remaining notes are on the crystal's structure and ground state.", "The gap in r²SCAN is typically 20 to 30% too narrow, by our tests."], "caution": "Some of these results are doubtful; see the notes after them.", "structure": {"cell": {"a": 3.911, "b": 13.393, "c": 13.218}, "sites": [["Cs", "4c", 0, 0.0966, 0.25], ["K", "8f", 0, 0.3649, 0.0459], ["Li", "4c", 0, 0.8171, 0.25], ["H", "4a", 0, 0, 0], ["H", "4c", 0, 0.3904, 0.25], ["H", "8f", 0, 0.2596, 0.6318]], "relaxed_in": "r²SCAN", "starting_structure": "a calculated one from the Alexandria database"}, "values": {"filled_shells": {"Cs 5p": {"electrons_per_atom": 6.0, "centre_eV": -8.03, "lower_mark_eV": -8.5, "upper_mark_eV": -7.7}, "K 3p": {"electrons_per_atom": 6.0, "centre_eV": -12.77, "lower_mark_eV": -12.9, "upper_mark_eV": -12.7}, "H 1s": {"electrons_per_atom": 1.6, "centre_eV": -0.53, "lower_mark_eV": -1.3, "upper_mark_eV": -0.1}}, "shares_within_0.3_eV_of_the_valence_band_top_percent": {"H 1s": 89, "the rest": 11}, "shares_within_0.3_eV_of_the_conduction_band_bottom_percent": {"H 1s": 3, "the rest": 97}, "shares_of_the_highest_filled_state_percent": {"H 1s": 93, "the rest": 7}, "shares_of_the_lowest_empty_state_percent": {"H 1s": 2, "the rest": 98}}, "ground_state": {"method": "r²SCAN", "program": "our DFT code", "energy_above_hull_meV_per_atom": 28, "magnetic_order": "none"}, "notes_on_the_results": {"notes": ["The highest energy at which Cs 5p holds most of the states is −7.52 eV, and the next band begins 5.30 eV above that. The highest energy at which K 3p holds most of the states is −12.62 eV, and the next band begins 3.85 eV above that.", "The rest of the states lies in shells that aren't named, such as most elements' outer s, or in no orbital, as between the atoms. At the conduction-band bottom it is so large that the named shells are a poor description. Most metals' empty p shells aren't projected on, so their neighbours' counts and shares take in part of that weight."]}, "run_times": {"this_property": ["Our DFT code, r²SCAN single point with density of states (16 atoms, 147 k-points, 1,125-point k-mesh for the density of states): 35 s on 16 vCPUs (Intel Xeon)."]}}